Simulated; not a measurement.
{"title": "On α-AlF₃(01-12) at its fivefold site, one Al atom takes 1 C₂H₅ in exchange for the surface's halide", "sort": "ligand exchange", "process": "A model of a step in thermal atomic layer etching. Materials and reagents are varied systematically, so this pair needn't be a known or workable etch.", "surface": "α-AlF₃(01-12) at its fivefold site. The reacting atom is one of the top Al atoms, chosen for its low coordination. It starts with 5 F as neighbours, of which no F is terminal.", "notation": "Each energy is that of its equation's right side less the left, so it's negative where energy is released. What isn't in square brackets is a gas.", "series": [{"series": "On fluorides and fluorinated surfaces, a metal atom takes 1 C₂H₅ in exchange for the surface's halide", "what_changes": "the surface", "here": "α-AlF₃(01-12) at its fivefold site"}, {"series": "On surfaces of AlF₃, a metal atom takes 1 C₂H₅ in exchange for the surface's halide", "what_changes": "the face or the site", "here": "α-AlF₃(01-12) at its fivefold site"}, {"series": "On the fivefold site of the (01-12) face of a trifluoride of corner-sharing octahedra, a metal atom takes 1 C₂H₅ in exchange for the surface's halide", "what_changes": "the compound", "here": "AlF₃"}, {"series": "On α-AlF₃(01-12) at its fivefold site, one Al atom takes 1 of an anionic ligand in exchange for the surface's halide", "what_changes": "the ligand", "here": "C₂H₅"}, {"series": "On α-AlF₃(01-12) at its fivefold site, one Al atom takes one C₂H₅ after another", "what_changes": "their number", "here": 1}], "method": {"slab": "The slab was cut from the crystal, at r²SCAN+rVV10's lattice, as a stoichiometric and nonpolar one whose ending the learned potential PET-MAD chose. Both its sides were relaxed in r²SCAN+rVV10 before its lowest atoms were held. For this record DFT relaxed all but the 56 held atoms of the slab's 192 (Al₄₈F₁₄₄), in a periodic cell of 13.87 by 13.87 Å at 88° (1.92 nm²) that is 30 Å high.", "dft": "Plane-wave PAW DFT in our DFT code, with a cutoff of 570 eV (around which the plane waves fade out), the Γ point alone, Gaussian smearing of 0.02 eV and a dipole correction. Each gas is one molecule in a box, at the same cutoff. Structures were converged on r²SCAN+rVV10's own forces, to 0.03 eV/Å unless a doubt says otherwise, by our optimiser, in which a learned potential only chooses the next point. Each energy is then a single point with a search for lower electronic states, magnetic ones included. The values in HSE06-D3(BJ), rev-vdW-DF2, RPBE and ωB97M-V are such single points on r²SCAN+rVV10's structures, and not those methods' own minima or saddles. RPBE has no dispersion term, so can put a state that dispersion binds, as it does a large adsorbed molecule, far too high.", "search": "Each changed surface was searched with the potential PET-MAD-S 1.6, learned from r²SCAN without spin, with D3(BJ) added, in 144 to 576 relaxations from random starts, short hot dynamics, ligands placed anew and hops of anions. Only forms in which every ligand is whole and bonded to the reacting atom, and no other metal atom has moved by over 1.6 Å, were counted. Those counts include a deeper search, from new starts and with more moves of anions, for the surface without its Al atom and 3 F. The vacancy was also searched without the limit on moves. More starts were then made from these states' forms and their relatives' (with other ligands, or more or fewer, on this slab or a like one), and most were first relaxed and ranked with a second learned potential. Such a start led DFT to the given form of [the surface without its Al atom and 3 F, with its other metal atoms free to change sites]. This record's counts and times leave out that ranking, and the starts that weren't kept. Molecules' shapes and spins were searched with the learned potential OrbMol-v2. DFT relaxed the lowest one or few of each, and its own lowest is given. A lower form may exist.", "crystal": "The bulk crystal is AlF₃ in the space group R-3c, relaxed in r²SCAN+rVV10, with a 5×5×5 mesh of k-points."}, "known_errors": ["This sort missed our check against the temperatures at which chlorosilanes and TiCl₄ begin to etch fluoride powders, which tests only an order. Over 17 cases, the energy of an atom's whole removal from one flat face in r²SCAN+rVV10 put 28 of 38 like pairs (74%) in the measured order, where the mark was 75% and chance gives 50%. Those cases rest on seven slabs, and no other ligand or sort of surface was tested.", "A search with twice the effort and another seed led DFT to a form of one of the changed surfaces over 0.1 eV lower in 11 of 46 repeated cases (by up to 1.33 eV). Those repeats were made without any deeper search. On halides, slabs with 1.5 to 2.1 times the atoms changed 12 cases' energies by 0.076 eV on average (2.1% of their mean size), and by at most 0.22. VASP, on the same structures and where it found the same total moments, changed 26 cases' energies by 0.035 eV on average (1.3% of their mean size), and by at most 0.18. A finer k-mesh changed 24 cases' energies by 0.007 eV on average (0.2% of their mean size), and by at most 0.08.", "With two or more ligands on the atom, one search alone can miss a far lower form. ", "Molecules and crystals passed our check of the changes between like cases, against measured or tabulated enthalpies, which include the vibrations that these energies lack. r²SCAN+rVV10's mean errors, with their shares of the enthalpies' mean size, were 0.17 eV (5%) for 19 sublimations of halides, 0.10 eV (9%) for 13 gaseous dimers and adducts, 0.31 eV (33%) for 9 gas reactions that each exchange two to four F for Cl (half of it from InF₃ alone) and 0.33 eV (35%) for 4 reactions that form gaseous acetylacetonates. In the first two groups its values mostly lie above the enthalpies. On r²SCAN+rVV10's structures the four shares were 4, 8, 50 and 52% in HSE06-D3(BJ); 11, 10, 39 and 46% in rev-vdW-DF2; 43, 42, 41 and 53% in RPBE; 4, 5, 35 and 24% in ωB97M-V.", "Energies are electronic ones, extrapolated to no smearing, with no zero-point, thermal or entropy terms and no spin–orbit coupling. They hold for this slab and coverage, and the slab's size wasn't varied for this case.", "These are differences between minima. No barrier was calculated, nor any decomposition of the ligands, and each gas is the one written molecule, though some would condense or form larger ones."], "values": [{"quantity": "energy to take up the last ligand from its acid", "definition": "[the starting surface] + C₂H₆ → [the surface with 1 C₂H₅ on its Al atom and 1 F fewer] + HF", "eV": {"r²SCAN+rVV10": 2.62, "HSE06-D3(BJ)": 2.54, "rev-vdW-DF2": 2.52, "RPBE": 2.93, "ωB97M-V": 2.56}, "agreement": "The 4 methods with dispersion agree on the sign, and span 0.10 eV, or 4% of r²SCAN+rVV10's value. RPBE, without dispersion, has the same sign as r²SCAN+rVV10."}, {"quantity": "energy for the atom to leave with its ligands", "definition": "[the surface with 1 C₂H₅ on its Al atom and 1 F fewer] → [the surface without its Al atom and 3 F] + AlF₂(C₂H₅)", "eV": {"r²SCAN+rVV10": 4.94, "HSE06-D3(BJ)": 4.42, "rev-vdW-DF2": 3.99, "RPBE": 2.05, "ωB97M-V": 4.7}, "agreement": "The 4 methods with dispersion agree on the sign, and span 0.95 eV, or 19% of r²SCAN+rVV10's value. RPBE, without dispersion, has the same sign as r²SCAN+rVV10."}, {"quantity": "energy for the atom to leave as its plain halide", "definition": "[the starting surface] → [the surface without its Al atom and 3 F] + AlF₃", "eV": {"r²SCAN+rVV10": 5.7, "HSE06-D3(BJ)": 5.23, "rev-vdW-DF2": 4.76, "RPBE": 3.24, "ωB97M-V": 5.46}, "agreement": "The 4 methods with dispersion agree on the sign, and span 0.94 eV, or 16% of r²SCAN+rVV10's value. RPBE, without dispersion, has the same sign as r²SCAN+rVV10."}, {"quantity": "energy of the whole removal from this site", "definition": "[the starting surface] + C₂H₆ → [the surface without its Al atom and 3 F] + AlF₂(C₂H₅) + HF", "eV": {"r²SCAN+rVV10": 7.56, "HSE06-D3(BJ)": 6.96, "rev-vdW-DF2": 6.52, "RPBE": 4.98, "ωB97M-V": 7.26}, "agreement": "The 4 methods with dispersion agree on the sign, and span 1.04 eV, or 14% of r²SCAN+rVV10's value. RPBE, without dispersion, has the same sign as r²SCAN+rVV10."}, {"quantity": "energy of the vacancy's healing", "definition": "[the surface without its Al atom and 3 F] → [the surface without its Al atom and 3 F, with its other metal atoms free to change sites]", "eV": {"r²SCAN+rVV10": -0.71, "HSE06-D3(BJ)": -0.54, "rev-vdW-DF2": -0.72, "RPBE": -0.78, "ωB97M-V": -0.74}, "agreement": "The 4 methods with dispersion agree on the sign, and span 0.20 eV, or 28% of r²SCAN+rVV10's value. RPBE, without dispersion, has the same sign as r²SCAN+rVV10."}, {"quantity": "energy of the whole removal from the bulk crystal", "definition": "[one Al atom's share of the bulk crystal] + C₂H₆ → AlF₂(C₂H₅) + HF", "eV": {"r²SCAN+rVV10": 5.3, "HSE06-D3(BJ)": 4.87, "rev-vdW-DF2": 4.59, "RPBE": 3.56, "ωB97M-V": 5.05}, "agreement": "The 4 methods with dispersion agree on the sign, and span 0.71 eV, or 13% of r²SCAN+rVV10's value. RPBE, without dispersion, has the same sign as r²SCAN+rVV10."}, {"quantity": "dimerisation energy of the product", "definition": "2 AlF₂(C₂H₅) → (AlF₂(C₂H₅))₂", "eV": {"r²SCAN+rVV10": -2.17, "HSE06-D3(BJ)": -2.0, "rev-vdW-DF2": -1.84, "RPBE": -1.44, "ωB97M-V": -2.04}, "agreement": "The 4 methods with dispersion agree on the sign, and span 0.33 eV, or 15% of r²SCAN+rVV10's value. RPBE, without dispersion, has the same sign as r²SCAN+rVV10."}, {"quantity": "energy to take up the last ligand from another reagent", "definition": "[the starting surface] + Zn(C₂H₅)₂ → [the surface with 1 C₂H₅ on its Al atom and 1 F fewer] + ZnF(C₂H₅)", "eV": {"r²SCAN+rVV10": 1.3, "HSE06-D3(BJ)": 1.32, "rev-vdW-DF2": 1.26, "RPBE": 1.65, "ωB97M-V": 1.29}, "agreement": "The 4 methods with dispersion agree on the sign, and span 0.06 eV, or 5% of r²SCAN+rVV10's value. RPBE, without dispersion, has the same sign as r²SCAN+rVV10."}, {"quantity": "energy of the whole removal from this site by that reagent", "definition": "[the starting surface] + Zn(C₂H₅)₂ → [the surface without its Al atom and 3 F] + AlF₂(C₂H₅) + ZnF(C₂H₅)", "eV": {"r²SCAN+rVV10": 6.24, "HSE06-D3(BJ)": 5.75, "rev-vdW-DF2": 5.25, "RPBE": 3.7, "ωB97M-V": 6.0}, "agreement": "The 4 methods with dispersion agree on the sign, and span 0.99 eV, or 16% of r²SCAN+rVV10's value. RPBE, without dispersion, has the same sign as r²SCAN+rVV10."}], "notes": ["In the search for the surface with 1 C₂H₅ on its Al atom and 1 F fewer, the learned potential met a form 0.60 eV below its own lowest, in which a ligand was no longer bonded to the reacting atom, and which DFT didn't calculate. That form was passed over, so the state may be metastable.", "The energies of leaving and removal are to the vacancy at the atom's own site. Adding the energy of healing gives them once its neighbours have moved."], "states": {"about": "All of these are r²SCAN+rVV10's, unless a key names another method. An atom's number is its place in the cell, and a bonded neighbour is any atom within about 1.3 times the sum of the covalent radii. A slab's gap and edges are those of the whole thin slab at its k-points, surface states and underside included, so they aren't the material's own. Where a molecule has no bound empty level, its LUMO is a state of its box. The dipole is the whole cell's, and is positive where its positive end is on top. Numbers differ from state to state. Positions are those of the reacting atom, its ligands and their bonded neighbours, or of the atoms around a vacancy, with the vacuum along +z.", "each": [{"state": "the starting surface", "formula": "Al₄₈F₁₄₄", "bonded_neighbours_Å": {"Al16": "F102 1.73, F103 1.75, F101 1.76, F100 1.76, F104 1.76"}, "bonds_that_tie_it_to_the_surface_Å": {"Al16": [1.73, 1.75, 1.76, 1.76, 1.76]}, "bader_charges_e": {"Al16": 2.66}, "gap_eV": {"r²SCAN+rVV10": 6.76, "HSE06-D3(BJ)": 8.2}, "band_edges_from_the_vacuum_eV": {"r²SCAN+rVV10": {"highest_filled": -10.18, "lowest_empty": -3.42}, "HSE06-D3(BJ)": {"highest_filled": -11.37, "lowest_empty": -3.17}}, "dipole_e_Å": 0.0, "positions_Å": "Al16 10.92 3.88 14.53; F100 12.66 4.09 14.42; F101 10.80 5.52 15.13; F102 10.51 4.20 12.88; F103 9.29 3.56 15.10; F104 11.20 2.14 14.41"}, {"state": "the surface with 1 C₂H₅ on its Al atom and 1 F fewer", "formula": "Al₄₈C₂H₅F₁₄₃", "other_starts_relaxed_by_dft_lie_higher_by_eV": [0.45, 0.63], "bonded_neighbours_Å": {"Al16": "F101 1.82, F103 1.82, F100 1.83, F104 1.92, F102 1.93, C192 1.99"}, "bonds_that_tie_it_to_the_surface_Å": {"Al16": [1.82, 1.82, 1.83, 1.92, 1.93]}, "ligands'_bonds_to_metal_atoms_Å": ["C₂H₅: C192–Al16 1.99"], "rise_from_its_starting_place_Å": 0.35, "bader_charges_e": {"Al16": 2.6, "C192": -0.6, "sum over the ligands": -0.73}, "gap_eV": {"r²SCAN+rVV10": 4.14, "HSE06-D3(BJ)": 5.06}, "band_edges_from_the_vacuum_eV": {"r²SCAN+rVV10": {"highest_filled": -7.2, "lowest_empty": -3.06}, "HSE06-D3(BJ)": {"highest_filled": -7.88, "lowest_empty": -2.82}}, "dipole_e_Å": 0.51, "positions_Å": "Al16 11.01 3.78 14.87; Al18 10.88 0.35 14.69; F100 12.74 4.09 14.36; F101 10.78 5.56 15.10; F102 10.63 4.10 13.01; F103 9.21 3.50 14.94; F104 11.20 1.98 14.23; C192 11.27 3.13 16.73; C193 10.56 1.82 17.08; H194 10.83 3.88 17.40; H195 12.31 3.06 17.04; H196 9.48 1.85 16.88; H197 10.69 1.49 18.11; H198 10.98 0.91 16.55"}, {"state": "C₂H₆", "formula": "C₂H₆", "bonded_neighbours_Å": {"H1": "C2 1.09"}, "bader_charges_e": {"H1": -0.02, "C2": 0.06}}, {"state": "HF", "formula": "HF", "bonded_neighbours_Å": {"H1": "F2 0.92"}, "bader_charges_e": {"H1": 0.72, "F2": -0.72}}, {"state": "the surface without its Al atom and 3 F", "formula": "Al₄₇F₁₄₁", "other_starts_relaxed_by_dft_lie_higher_by_eV": [0.11, 0.18, 0.31], "bonded_neighbours_Å": {"F100": "Al14 1.70", "F101": "Al17 1.64", "Al35": "F176 1.64, F146 1.74, F91 1.78, F103 1.85, F141 1.87", "Al15": "F174 1.64, F98 1.77, F97 1.80, F99 1.82, F137 1.84", "Al17": "F101 1.64, F60 1.76, F114 1.81, F64 1.83, F102 1.83", "Al44": "F179 1.64, F171 1.72, F166 1.77, F167 1.85, F172 1.88", "F99": "Al43 1.78, Al15 1.82", "Al43": "F170 1.73, F168 1.75, F172 1.76, F169 1.77, F99 1.78"}, "gap_eV": {"r²SCAN+rVV10": 6.02, "HSE06-D3(BJ)": 7.42}, "dipole_e_Å": 0.46, "positions_Å": "Al15 11.12 7.30 14.75; Al17 10.87 0.34 14.80; Al35 7.53 3.87 14.70; Al43 14.56 7.33 14.50; Al44 14.53 3.80 14.86; F99 12.89 7.02 15.03; F100 10.51 4.28 12.85; F101 11.01 1.89 15.33"}, {"state": "AlF₂(C₂H₅)", "formula": "AlC₂H₅F₂", "bonded_neighbours_Å": {"Al1": "F3 1.64, F2 1.64, C4 1.93"}, "bader_charges_e": {"Al1": 2.48, "F2": -0.88, "F3": -0.89, "C4": -0.73}, "homo_lumo_gap_eV": {"r²SCAN+rVV10": 6.34, "HSE06-D3(BJ)": 6.93}, "positions_Å": "Al1 7.35 7.19 7.50; F2 8.17 7.42 6.09; F3 6.20 6.01 7.50; C4 7.72 8.26 9.07; C5 8.85 9.29 8.90; H6 7.95 7.57 9.89; H7 6.79 8.75 9.37; H8 8.62 10.00 8.11; H9 9.79 8.82 8.64; H10 9.01 9.86 9.82"}, {"state": "AlF₃", "formula": "AlF₃", "bonded_neighbours_Å": {"Al1": "F4 1.63, F3 1.63, F2 1.63"}, "bader_charges_e": {"Al1": 2.6, "F4": -0.87}}, {"state": "the surface without its Al atom and 3 F, with its other metal atoms free to change sites", "formula": "Al₄₇F₁₄₁", "other_starts_relaxed_by_dft_lie_higher_by_eV": [0.34, 0.46, 0.76, 0.89], "bonded_neighbours_Å": {"Al44": "F101 1.77, F100 1.78, F99 1.81, F91 1.90, F102 1.93, F142 1.97", "F102": "Al17 1.89, Al44 1.93", "F99": "Al44 1.81, Al15 1.90", "F100": "Al44 1.78, Al14 1.80", "F101": "Al44 1.77, Al35 1.84", "Al35": "F177 1.63, F175 1.81, F104 1.82, F178 1.83, F101 1.84", "Al16": "F136 1.76, F149 1.78, F105 1.80, F178 1.82, F104 1.82, F103 1.83", "Al33": "F171 1.63, F148 1.77, F147 1.80, F172 1.81, F166 1.89"}, "gap_eV": {"r²SCAN+rVV10": 6.68, "HSE06-D3(BJ)": 8.1}, "dipole_e_Å": 0.27}, {"state": "(AlF₂(C₂H₅))₂", "formula": "Al₂C₄H₁₀F₄", "other_starts_relaxed_by_dft_lie_higher_by_eV": [0.05], "bonded_neighbours_Å": {"Al1": "F3 1.65, F12 1.81, F2 1.81, C4 1.93", "Al11": "F13 1.65, F2 1.81, F12 1.81, C14 1.93"}, "bader_charges_e": {"Al1": 2.52, "Al11": 2.52, "F13": -0.88, "C14": -0.72}}, {"state": "Zn(C₂H₅)₂", "formula": "ZnC₄H₁₀", "bonded_neighbours_Å": {"Zn1": "C2 1.93, C9 1.93"}, "bader_charges_e": {"Zn1": 0.78, "C9": -0.31}}, {"state": "ZnF(C₂H₅)", "formula": "ZnC₂H₅F", "bonded_neighbours_Å": {"Zn1": "F2 1.74, C3 1.90"}, "bader_charges_e": {"Zn1": 0.99, "F2": -0.72, "C3": -0.27}}]}, "run_times": ["r²SCAN+rVV10 relaxation in our DFT code, with the learned potential PET-MAD choosing the steps, 13 runs (188 to 198 atoms): 57 to 486 s each on 16 vCPUs (AMD EPYC, AMD EPYC 9755, Intel Xeon, Intel Xeon 6975P-C).", "r²SCAN+rVV10 single point in our DFT code, with a search for lower electronic states, 13 runs (188 to 198 atoms): 75 to 358 s each on 16 vCPUs (AMD EPYC, AMD EPYC 9755, Intel Xeon, Intel Xeon 6975P-C).", "search for low forms with the learned potential PET-MAD and D3(BJ), 3 runs (188 to 198 atoms): 2,536 to 7,490 s each on 16 vCPUs (AMD EPYC).", "search for low forms with the learned potential PET-MAD and D3(BJ), 3 runs (188 to 192 atoms): 2,976 to 3,801 s each on 32 vCPUs (AMD EPYC).", "rev-vdW-DF2 single point in our DFT code, with a search for lower electronic states, 4 runs (188 to 198 atoms): 57 to 162 s each on 16 vCPUs (AMD EPYC, AMD EPYC 9755).", "RPBE single point in our DFT code, with a search for lower electronic states, 4 runs (188 to 198 atoms): 40 to 169 s each on 16 vCPUs (AMD EPYC, AMD EPYC 9755, Intel Xeon).", "HSE06-D3(BJ) single point in our DFT code, with a search for lower electronic states, 2 runs (188 to 192 atoms): 16 to 24 s each on one H200.", "ωB97M-V single point in our DFT code, with a search for lower electronic states, 2 runs (188 to 192 atoms): 45 to 52 s each on one H200.", "HSE06-D3(BJ) single point in our DFT code, with a search for lower electronic states (198 atoms): 661 s on 16 vCPUs (Intel Xeon).", "a run of our DFT code that needed more memory (198 atoms): 626 s on 16 vCPUs (AMD EPYC).", "ωB97M-V single point in our DFT code, with a search for lower electronic states (198 atoms): 933 s on 32 vCPUs (Intel Xeon).", "search for a molecule's low forms with the learned potential OrbMol-v2, 7 runs (2 to 19 atoms): 11 to 112 s each on 8 vCPUs (AMD EPYC, Intel Xeon).", "r²SCAN+rVV10 relaxation of a molecule in our DFT code, with the learned potential OrbMol-v2 choosing the steps, 8 runs (2 to 20 atoms): 12 to 77 s each on 16 vCPUs (AMD EPYC, Intel Xeon).", "r²SCAN+rVV10 single point of a molecule in our DFT code, with a search for lower electronic states, 6 runs (2 to 15 atoms): 29 to 118 s each on 8 vCPUs (AMD EPYC, AMD EPYC 9755).", "rev-vdW-DF2 single point of a molecule in our DFT code, with a search for lower electronic states, 6 runs (2 to 15 atoms): 18 to 62 s each on 8 vCPUs (AMD EPYC, AMD EPYC 9755).", "RPBE single point of a molecule in our DFT code, with a search for lower electronic states, 6 runs (2 to 15 atoms): 9 to 29 s each on 8 vCPUs (AMD EPYC, AMD EPYC 9755).", "HSE06-D3(BJ) single point of a molecule in our DFT code, with a search for lower electronic states, 4 runs (2 to 10 atoms): 19 to 85 s each on 8 vCPUs (AMD EPYC, AMD EPYC 9755).", "ωB97M-V single point of a molecule in our DFT code, with a search for lower electronic states, 3 runs (2 to 8 atoms): 63 to 66 s each on 8 vCPUs (AMD EPYC).", "a run of our DFT code that needed more memory (10 atoms): 163 s on 8 vCPUs (Intel Xeon).", "ωB97M-V single point of a molecule in our DFT code, with a search for lower electronic states, 2 runs (10 to 20 atoms): 92 to 165 s each on 16 vCPUs (Intel Xeon).", "HSE06-D3(BJ) single point in our DFT code, with a search for lower electronic states (188 atoms): 29 s on one H100.", "ωB97M-V single point in our DFT code, with a search for lower electronic states (188 atoms): 46 s on one H100.", "r²SCAN+rVV10 single point of a molecule in our DFT code, with a search for lower electronic states, 2 runs (20 atoms): 68 s each on 16 vCPUs (Intel Xeon).", "rev-vdW-DF2 single point of a molecule in our DFT code, with a search for lower electronic states (20 atoms): 33 s on 16 vCPUs (AMD EPYC).", "RPBE single point of a molecule in our DFT code, with a search for lower electronic states (20 atoms): 18 s on 16 vCPUs (AMD EPYC).", "HSE06-D3(BJ) single point of a molecule in our DFT code, with a search for lower electronic states (20 atoms): 99 s on 16 vCPUs (AMD EPYC 9755).", "HSE06-D3(BJ) single point of a molecule in our DFT code, with a search for lower electronic states, 2 runs (9 to 15 atoms): 10 to 13 s each on one H200.", "ωB97M-V single point of a molecule in our DFT code, with a search for lower electronic states, 2 runs (9 to 15 atoms): 15 to 20 s each on one H200.", "r²SCAN+rVV10 single point of the bulk crystal in our DFT code, with a search for lower electronic states (8 atoms): 4 s on 16 vCPUs (AMD EPYC).", "rev-vdW-DF2 single point of the bulk crystal in our DFT code, with a search for lower electronic states (8 atoms): 4 s on 16 vCPUs (AMD EPYC).", "RPBE single point of the bulk crystal in our DFT code, with a search for lower electronic states (8 atoms): 3 s on 16 vCPUs (AMD EPYC).", "HSE06-D3(BJ) single point of the bulk crystal in our DFT code, with a search for lower electronic states (8 atoms): 42 s on 16 vCPUs (AMD EPYC).", "ωB97M-V single point of the bulk crystal in our DFT code, with a search for lower electronic states (8 atoms): 23 s on one H200."]}